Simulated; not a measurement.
{"step": "Ru(MeCp)2* → Ru(MeCp)* + (MeCp)*", "covered_by": "NH*, 12 in the cell, or 7.5 a nm²", "abbreviations": {"MeCp": "methylcyclopentadienyl, C6H7"}, "face": "Ru(0001)", "about": "Part of a network of reactions for the thermal atomic layer deposition of Ru on itself. The slab was cut from the crystal at rev-vdW-DF2's lattice (a = 2.711, c = 4.276 Å), and is 6.4 Å thick, with its lowest 50% of atoms held. In rev-vdW-DF2's tests of this slab with Cl, CO and an adatom, a finer k-mesh than the energies' moved an energy of adsorption by up to 0.01 eV (0.5%), a wider cell (where the site was the same) by 0.01 eV (0.6%), and more held layers by 0.07 eV (3.3%), where the percentages are of those energies' mean size.", "method": "Plane-wave PAW DFT in our DFT code. rev-vdW-DF2 made the structures and vibrations, from starts that learned potentials proposed, and r²SCAN+rVV10, optB88-vdW and RPBE are single points on those structures. optB88-vdW is close kin to rev-vdW-DF2, so their agreement shows little. RPBE has no dispersion, so it binds large fragments too weakly, to the slab and to each other. A star marks what is adsorbed. Energies are electronic, with no zero-point energy unless they say so. PET-MAD ran with D3 dispersion. The slab is Ru100, with its lowest 50 atoms held, in a cell of 1.59 nm² by 27.5 Å, with a dipole correction. Its k-mesh is 2×2 shifted for structures and 3×3 shifted for energies, which are extrapolated from a Gaussian smearing of 0.2 eV. Each energy had a search for lower electronic states. rev-vdW-DF2's also tested for a magnet, and the other methods have spin only where it found one. In a bond or a structure the slab's atoms are marked (s) and the layer's (l), and z is from the slab's highest atom under the layer alone. Atoms count as bonded within 1.22 times the sum of their covalent radii plus 0.1 Å, and hollows of different stacking aren't told apart. Wavenumbers are with the slab held still, so by the reduced mass the stretch of a bond to one of its atoms is too low, by up to about half where that atom is much the lighter. The layer is held still too, so the stretch of a heavy atom's bond to one of its light atoms can be several times too low. The layer's copies are spectators, and whatever the equation names is added to them. Every structure has that same count, which stay whole on the slab but are arranged anew, and its energy is taken against the layer alone, as its own search arranged it, which needn't be the lowest way. What is added can squeeze the spectators into the rest of a small cell, which can cost more than on a wide face at this coverage. Only a metal atom that is added, bare or in a complex, may bond to spectators, and not if one of its ligands is their like. Any other bond to one counts as another species, and so as another step. Whether such a layer would form, or last at a process's temperature, isn't tested here. Each reactant and product is at its lowest found, in a cell of its own with the whole layer. But Ru(MeCp)2* was sought by landing the free molecule, so a lower form may lie behind a barrier. A path may pass through such a form, and the values still count from the given one.", "the_layer_alone_in_rev-vdW-DF2": {"copies_by_their_bonds": {"N to 3 Ru": 12}}, "search": "The learned potential PET-MAD began 64 scans, tried tops in 64 further arrangements of the spectators, and refined the lowest. A further search put DFT's top on the clean face among the spectators. DFT tried only the lowest few paths, and a lower one may exist. Moves between sites, of the spectators too, are taken to be faster than the step.", "known_errors": ["Against 15 barriers of small molecules on Ru, Rh, Ir and NiAl, derived from measurements (three are those of functionals that match molecular beams, one of them RPBE), the mean absolute error was 0.41 eV (46% of the mean size) in rev-vdW-DF2, 0.50 (55%) in r²SCAN+rVV10, 0.35 (39%) in optB88-vdW and 0.16 (18%) in RPBE. On average rev-vdW-DF2 put the 7 from the gas 0.56 eV (77%) too low, the 5 splittings on the surface 0.29 eV (31%) too low and the 3 recombinations 0.28 eV (22%) too high. In rev-vdW-DF2, 29 differences between them of over 0.2 eV (0.87 on average) were 58% off, and 86% had the right sign. So rev-vdW-DF2 missed our pass mark (0.2 eV and 25%, with differences under 50% off and 85% right in sign). RPBE met it. Trends between faces are barely tested. No measured case had a halogen, a precursor or a large ligand, or was on Mo or a silicide.", "In all 26 whole reactions that were checked against tabulated enthalpies (of metal halides, carbonyls and RuO₄), all four methods put the way from the gaseous precursor to the film too far uphill, by a mean 1.6 to 1.9 eV a molecule (47% to 57% of the mean size). Their spread doesn't show this error, and how it's shared among the steps is unknown.", "That check is of clean faces. Among spectators only two values were checked, water's binding among O on Ru and CO's barrier to burning among O on Rh (with 0.44 of a layer, against the measured 0.5), and the mean absolute error was 0.18 eV (20% of the mean size) in rev-vdW-DF2, 0.33 (37%) in r²SCAN+rVV10, 0.18 (21%) in optB88-vdW and 0.27 (30%) in RPBE. These are too few for a pass.", "A lower arrangement may exist. A fragment that is no step's reactant has seldom had such a start.", "Of 161 random states and tops on covered faces, a search twice as long from another seed found one lower by over 0.1 eV for 29 (18%), by 1.12 eV at most, and only a higher one for 25. It found one for 1 of the 2 that had none.", "In 14 random cases with no spin in the narrower cells, VASP's r²SCAN+rVV10 gave the saddles' heights over their two ends within 0.008 eV of this program's on average (1.0% of their mean size), and 0.04 eV at worst."], "outcome": "The top is a saddle that was converged on DFT's forces, with a negative curvature along its mode. DFT relaxations from its two sides gave the structures before and after it. Those could stop at 0.05 eV/Å, so either may be a shelf and no true minimum. It's the highest point of a path of several stages, not all of which DFT followed. The reactants are still whole on both sides of this saddle, so it only changes how they're bound. ", "top_above_the_reactants_eV": {"covered": {"rev-vdW-DF2": 1.95, "r²SCAN+rVV10": 1.9, "optB88-vdW": 2.2, "RPBE": 3.07, "range": "1.17 eV, 51% of their mean size (0.30 eV without RPBE)"}, "clean": {"rev-vdW-DF2": 1.23, "r²SCAN+rVV10": 1.26, "optB88-vdW": 1.27, "RPBE": 1.43}}, "top_above_the_free_molecule_eV": {"covered": {"rev-vdW-DF2": 1.03, "r²SCAN+rVV10": 0.71, "optB88-vdW": 1.06, "RPBE": 3.38, "range": "2.67 eV, 173% of their mean size (0.35 eV without RPBE)", "signs": "agree"}, "clean": {"rev-vdW-DF2": -0.07, "r²SCAN+rVV10": -0.37, "optB88-vdW": 0.0, "RPBE": 1.92}}, "rise_of_the_top_from_the_clean_face_eV": {"rev-vdW-DF2": 1.1, "r²SCAN+rVV10": 1.08, "optB88-vdW": 1.05, "RPBE": 1.46, "range": "0.41 eV, 35% of their mean size (0.05 eV without RPBE)", "signs": "agree"}, "rates": {"about": "By transition-state theory, at kT/h over the highest in free energy of the top and the two sides, with no tunnelling, diffusion or count of equivalent paths. Where two fragments meet, a constant is per site, and is to be multiplied by both coverages. The adsorbate's atoms vibrate harmonically on a rigid slab, with imaginary modes and those under 50 cm⁻¹ raised to that, which understates the entropy of what is loosely bound. They leave out the layer's own vibrations and the entropy of its arrangements. The products apart have no energy here, so no rise to them is counted.", "°C": [200, 300, 400], "forward": {"rev-vdW-DF2_zero_point_change_to_the_top_eV": -0.21, "rev-vdW-DF2_prefactor_over_the_top_at_300_°C_per_s": "4.6e+12", "log10_rate_constant_per_s": {"rev-vdW-DF2": [-6.0, -2.6, -0.3], "r²SCAN+rVV10": [-5.4, -2.2, 0.1], "optB88-vdW": [-8.6, -4.8, -2.1], "RPBE": [-17.8, -12.4, -8.6], "range": [12.4, 10.2, 8.7], "range_without_RPBE": [3.2, 2.6, 2.2]}}, "from_the_gas": {"about": "Of an ideal gas that is trapped at every collision, and then either leaves or takes this step, on 15 sites a nm². It assumes a free way to where the path begins, which may be a ready hole in the layer, so the real chance may be orders of magnitude lower.", "collisions_per_site_and_s_at_10_Pa": [5000.0, 4600.0, 4200.0], "log10_chance_per_collision_if_the_way_in_is_free": {"rev-vdW-DF2": [-14.1, -12.3, -11.0], "r²SCAN+rVV10": [-10.7, -9.5, -8.6], "optB88-vdW": [-14.4, -12.5, -11.2], "RPBE": [-39.1, -32.9, -28.6], "range": [28.4, 23.4, 20.0], "range_without_RPBE": [3.7, 3.0, 2.6]}}}, "in_rev-vdW-DF2": {"apart": {"Ru(MeCp)2*": "it lies clear of the slab"}, "along_the_path": {"before": {"eV_against_the_top_on_the_structures_mesh": -1.5, "parting_Ru1–C24_Å": 2.19, "bonded": "no bond to the slab"}, "top": {"eV_against_the_top_on_the_structures_mesh": 0.0, "parting_Ru1–C24_Å": 2.19, "bonded": "C to 1 Ru (×4)"}, "after": {"eV_against_the_top_on_the_structures_mesh": -1.37, "parting_Ru1–C24_Å": 2.42, "bonded": "Ru to 3 Ru; C to 1 Ru (×5)"}}, "at_the_top": {"bonds_to_the_slab_Å": {"C20–Ru(s)": [2.19], "C22–Ru(s)": [2.29], "C24–Ru(s)": [2.15], "C26–Ru(s)": [2.33]}, "own_bonds_Å": {"Ru1–C6": 2.15, "C2–C6": 1.49, "Ru1–C7": 2.15, "C6–C7": 1.45, "Ru1–C9": 2.15, "C7–C9": 1.43, "Ru1–C11": 2.13, "C9–C11": 1.44, "Ru1–C13": 2.15, "C6–C13": 1.44, "C11–C13": 1.44, "C15–C19": 1.5, "C19–C20": 1.45, "C20–C22": 1.47, "Ru1–C24": 2.19, "C22–C24": 1.46, "Ru1–H25": 1.97, "C24–H25": 1.15, "Ru1–C26": 2.25, "C19–C26": 1.44, "C24–C26": 1.49}, "bader_charge_e": -0.38, "bader_charges_e": {"Ru1": 0.49, "C2": 0.04, "C6": -0.07, "C7": -0.1, "C9": -0.1, "C11": -0.09, "C13": -0.11, "C15": 0.02, "C19": -0.06, "C20": -0.12, "C22": -0.13, "C24": -0.27, "C26": -0.28}, "work_function_eV": {"the_layer_alone": 3.21, "with_it": 2.93}, "wavenumbers_cm-1": "70i 26 38 43 67 78 87 96 134 148 188 193 205 244 288 306 323 341 388 411 416 469 504 542 564 576 597 606 668 722 745 780 785 788 809 810 844 880 890 895 927 957 974 985 1003 1007 1017 1022 1029 1127 1171 1209 1215 1245 1255 1293 1324 1343 1347 1360 1366 1381 1383 1426 1431 1438 1447 2516 2816 2897 2908 2912 2965 2995 3021 3040 3060 3112 3119 3130 3141", "to_the_nearest_spectators_Å": ["H18–H(l) 2.36", "H3–H(l) 2.38", "H21–N(l) 2.82"], "structure_Å": "Ru1 0.00 0.00 3.91; C2 1.31 2.87 4.85; H3 2.04 2.92 4.03; H4 0.42 3.45 4.57; H5 1.76 3.37 5.73; C6 0.95 1.46 5.18; C7 1.80 0.30 5.05; H8 2.80 0.30 4.63; C9 1.10 -0.85 5.56; H10 1.49 -1.86 5.60; C11 -0.19 -0.40 6.00; H12 -0.97 -1.04 6.42; C13 -0.28 1.01 5.78; H14 -1.14 1.65 6.02; C15 -3.83 0.78 2.76; H16 -4.04 0.42 3.78; H17 -4.79 0.70 2.20; H18 -3.56 1.84 2.80; C19 -2.74 -0.04 2.16; C20 -2.82 -1.48 2.02; H21 -3.61 -2.05 2.50; C22 -1.45 -2.01 1.93; H23 -1.19 -3.00 2.32; C24 -0.52 -0.88 1.97; H25 0.58 -0.94 2.29; C26 -1.35 0.35 2.14; H27 -0.97 1.39 2.13; Ru(s) -3.16 -1.52 -0.14; Ru(s) -0.47 -1.52 -0.08; Ru(s) -1.80 0.80 -0.10; H(l) -4.57 3.89 2.23; H(l) 0.86 3.94 2.23; N(l) -5.86 -3.09 1.17"}}, "notes": ["Ru(MeCp)2* is bound differently on the clean face (C to 1 Ru (×2); C to 2 Ru; H to 1 Ru), so the two faces' values are of unlike states.", "On the clean face, the saddle's mode hardly changes the reacting Ru–C distance, so it's mainly another motion, such as a turn, a slide or an approach to the slab.", "In RPBE the reactant lies above the free molecule at this structure, so barriers and rates from that state mean little there."], "run_times": ["a search for a fragment's layers with the learned potential PET-MAD (162 atoms): 2,599 s on 16 vCPUs (AMD EPYC).", "anneals by molecular dynamics, and relaxations with a learned potential, and not DFT (124 atoms): 93 s on one shared H100.", "relaxations with a learned potential, and not DFT (124 atoms): 1 s on one shared H100.", "rev-vdW-DF2 relaxation of a slab in our DFT code, 4 runs (124 atoms): 105 to 121 s each on 16 vCPUs (AMD EPYC).", "rev-vdW-DF2 single point on a slab in our DFT code, with a search for lower electronic states, 3 runs (124 atoms): 66 to 900 s each on 16 vCPUs (AMD EPYC).", "a search for a fragment's poses with the learned potential PET-MAD (127 atoms): 1,724 s on 16 vCPUs (Intel Xeon).", "a search for a step's saddles with the learned potential PET-MAD, 3 runs (127 to 151 atoms): 3,313 to 8,562 s each on 16 vCPUs (Intel Xeon).", "a search for a fragment's poses among spectators with the learned potential PET-MAD (151 atoms): 572 s on 16 vCPUs (Intel Xeon).", "rev-vdW-DF2 search for a saddle and its ends in our DFT code, with the learned potential PET-MAD choosing the steps (151 atoms): 8,614 s on 16 vCPUs (AMD EPYC).", "r²SCAN+rVV10 single point on a slab in our DFT code, with a search for lower electronic states, 2 runs (124 to 151 atoms): 358 to 419 s each on 16 vCPUs (AMD EPYC).", "optB88-vdW single point on a slab in our DFT code, with a search for lower electronic states, 2 runs (124 to 151 atoms): 111 to 175 s each on 16 vCPUs (AMD EPYC).", "RPBE single point on a slab in our DFT code, with a search for lower electronic states, 2 runs (124 to 151 atoms): 78 to 140 s each on 16 vCPUs (AMD EPYC).", "a run of our DFT code that needed more memory (151 atoms): 379 s on 16 vCPUs (AMD EPYC).", "rev-vdW-DF2 single point on a slab in our DFT code, with a search for lower electronic states (151 atoms): 527 s on 32 vCPUs (AMD EPYC).", "rev-vdW-DF2 force constants of an adsorbate by finite differences in our DFT code, 5 runs (151 atoms): 1,136 to 2,147 s each on 16 vCPUs (AMD EPYC, Intel Xeon)."]}